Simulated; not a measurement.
{"formula": "Mg3HgSe4", "space_group": "P-43m", "property": "point defect", "of": {"defect": "Li on Hg's site"}, "method": {"name": "DD-RSH-CAM supercell at one k-point, with the atoms held where r²SCAN+rVV10 left them after a search in PBEsol, and corrected for its size", "program": "VASP 6.6.1, with our DFT code for the band gap and the permittivities, and pydefect 0.10.1 for the correction", "known_error": "Four deep acceptors' levels were 0.4 to 1.2 eV deeper than measured."}, "notes": ["Charges from +1 to −1 were calculated, in a supercell of 48 atoms whose images lie 10.4 Å apart. There, at one mean-value k-point, away from Γ, VASP relaxed ten defect structures with PBEsol, and then, with r²SCAN+rVV10, the best at each charge that the defect held. A relaxation stops, often at its first step in the second functional, once it is predicted to gain under 4 meV more in the first or 8 meV in the second, and that gain is counted. One that runs out of steps may have up to 50 meV left. The size correction (after Kumagai and Oba) uses a static permittivity of 9.2.", "This Li has no valence electron left to give once the defect's charge is −1, so at +1 the further holes are on the host's atoms. Only the nearest neighbours are listed, so longer bonds may be left out.", "The remaining notes are on the crystal's structure and ground state.", "The gap in r²SCAN+rVV10 is typically 20 to 30% too narrow, by our tests.", "With spin–orbit coupling a gap in r²SCAN+rVV10 is usually too narrow, so it needn't be nearer the real one than the gap without."], "caution": "Some of these results are doubtful; see the notes after them.", "structure": {"cell": {"a": 5.979}, "sites": [["Mg", "3c", 0, 0.5, 0.5], ["Hg", "1a", 0, 0, 0], ["Se", "4e", 0.2575, 0.2575, 0.2575]], "relaxed_in": "r²SCAN+rVV10", "starting_structure": "a calculated one, made by putting other elements into a structure from the Materials Project or the Crystallography Open Database and relaxing it with the learned potential PET-OMat"}, "values": {"host_band_gap_eV": 3.04, "stable_charges": [1, -1], "further_charges_may_be_stable": true, "transition_levels": [{"charges": "+1/-1", "above_valence_band_eV": 0.79, "below_conduction_band_eV": 2.25}]}, "ground_state": {"method": "r²SCAN+rVV10", "program": "our DFT code", "energy_above_hull_meV_per_atom": 31, "magnetic_order": "none"}, "notes_on_the_results": {"notes": ["VASP then ran DD-RSH-CAM on three of the defect's structures and on the perfect cell, with the atoms held. Those are the states that were stable in r²SCAN or might become so, and the hybrid hasn't tested any other charge. The valence-band top is the perfect cell's highest level, moved by r²SCAN's step from its k-point to the true top, and the gap of 3.0 eV is DD-RSH-CAM's by our DFT code. These values leave out spin–orbit coupling, which narrows the ground state's gap by 0.12 eV. DD-RSH-CAM's share of exact exchange falls from 100% at short range to 19% at long range, which is the inverse of the crystal's electronic permittivity, and is half way between at 0.4 Å.", "As the Fermi level rises through the gap, the defect's charge goes from +1 to −1. (+1/−1) lies 0.79 eV above the valence-band top and 2.25 eV below the conduction-band bottom. It takes more than one electron at once (negative U), and there the charge 0 lies 0.12 eV higher.", "Counting from the valence-band top, the study from r²SCAN+rVV10's energies, in HSE06's gap of 2.3 eV, has (0/−1) at 0.63 eV. That puts (0/−1) 1.70 eV below HSE06's conduction-band bottom. That study's energy at a charge of 0 isn't plain r²SCAN's, whose self-interaction tends to spread a carrier. The trapped hole's energy is taken from its orbital, as calculated in the same structure without that carrier.", "At a charge of −1, it has 4 Se at 2.55 Å, where Hg had 4 Se at 2.67 Å. At a charge of +1, it has 4 Se at 2.42 to 2.60 Å, where Hg had 4 Se at 2.67 Å, and lies 0.5 Å off the site, and 2 Se atoms have moved 1.0 Å off their sites, and two Se have formed a bond of 2.42 Å.", "With self-interaction taken out, the study in r²SCAN traps a hole 0.63 eV from the valence-band top, at a charge of 0. Methods can differ by half an eV or more on such a carrier, even on one structure.", "No starting structure put a second hole into the first one's distortion, so a state with two may lie lower than any here, which would deepen its level or add one.", "Another form of this crystal is 1 meV per atom lower, so this one may be unstable to a distortion that this supercell can't hold."]}, "run_times": {"this_property": ["Our DFT code, r²SCAN DFPT permittivity and Born charges with their ground state (8 atoms, 5×5×5 k-mesh, further k-points of its own for the field's response): 42 s on 4 vCPUs (Intel Xeon 6975P-C).", "Our DFT code, RPA@r²SCAN dielectric matrix at one q-point with its ground state (8 atoms, 4 k-points, 892 empty bands, 150 eV screening cutoff): 13 s on 16 vCPUs (Intel Xeon).", "Our DFT code, DD-RSH-CAM single point (8 atoms, 54 k-points): 23 s on 16 vCPUs (Intel Xeon).", "Our DFT code, r²SCAN single point, 2 runs (8 atoms): 7 s (54 k-points) and 8 s (256 k-points) on 4 vCPUs.", "Our DFT code, r²SCAN single point with band energies, 2 runs (8 atoms, 54 k-points): 6 s (bands at 2 k-points) and 9 s (bands at 19 k-points) on 4 vCPUs.", "Our DFT code, HSE06 single point (8 atoms, 54 k-points): 16 s on 16 vCPUs (AMD EPYC).", "Our DFT code, r²SCAN single point with band energies (8 atoms, 5×5×5 k-mesh, bands at 4 k-points): 8 s on 4 vCPUs (Intel Xeon 6975P-C).", "Our DFT code, r²SCAN DFPT Γ-point phonons, permittivity and Born charges with their ground state (8 atoms, 5×5×5 k-mesh, further k-points of its own for the field's response): 93 s on 4 vCPUs (Intel Xeon 6975P-C).", "pydefect, finite-size charge corrections, 15 runs: 2 to 3 s each on 4 vCPUs (AMD EPYC), summing to 40 s.", "Its runs, timed or not, include those on the perfect crystal, and the semilocal search for the defect's structures."]}}